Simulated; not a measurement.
{"material": "HfRh₃ on Ge(001)", "family": "metallic compounds on silicon and germanium", "design": {"semiconductor": "Ge", "face": "(001)", "contact": "HfRh3"}, "name": "HfRh₃ on Ge(001)", "semiconductor": "Ge", "semiconductor_face": "(001)", "contact": "HfRh3", "contact_structure": "relaxed from COD 1537856", "contact_space_group": "Pm-3m", "spin": "none, so any magnetic order is left out", "terminating_element": null, "segregated_element": null, "method": "Periodic cells of alternating semiconductor and contact, each with two interfaces and its own orientation of the contact, which takes the strain. The learned potential PET-MAD chose each cell's endings and arrangement. Our DFT code then relaxed all but the semiconductor's middle in r²SCAN (PAW, 480 eV). A barrier joins r²SCAN's Fermi level to the bulk's HSE06 band edges through the electrostatic potential in that middle, with spin–orbit coupling in the valence edge. It and the interface energy are means of the cell's two interfaces. The interface energy is against the bulk semiconductor and the strained contact, whose strain energy is the learned potential's, at the chemical potentials given, which are in the middle of any range that is left free, and against the pure element for any added atoms. That with no reservoir has each cell at the potentials that favour it least, of those that the two crystals allow. A relaxation has settled once its forces are under 0.12 eV/Å and the next step promises under 0.03 eV, or once they are under 0.35 eV/Å and two steps have gained under 0.03 eV.", "check_against_measurements": {"summary": "This method failed its comparison with measurements on such contacts. Against published barriers of 12 compound contacts on Si and Ge, half of them sputtered nitrides and most with one reading, it was 0.30 eV off (root mean square). The difference between two contacts was 0.36 eV off, which is worse than the 0.26 eV of predicting none, and had the right sign in only 7 of 18 pairs that differ by 0.2 eV or more. Three of the nitrides, including the worst miss, had an amorphous layer at the interface, which the calculation lacks, but it fails without them too. SiGe and interface energies are unchecked. So these values are this method's, and aren't known to be a real contact's.", "properties": {}}, "known_limit": "In the comparison with measurements, six of the seven contacts on Ge whose electron barriers were calculated under 0.35 eV measure 0.49 to 0.60 eV. So a low calculated electron barrier on Ge, or a high one for holes, is probably not a real contact's.", "notes": ["every interface is clean and at 0 K; the search lets the outer 3 to 4 Å of each crystal mix, which for a reactive metal can take up most or all of the contact, as that may be only 11 Å thick", "the search is short and can miss the lowest arrangement, and the barriers have no image lowering or band bending", "the k-mesh is shifted to leave out the zone's centre, so states at a band's very edge aren't sampled; a negative barrier means that the Fermi level lies in the band, and its size is rough", "VASP supplied the band edges' small steps from the k-mesh to the true extrema, and the spin–orbit shift"], "caution": "Some of these results are doubtful; see the notes after them.", "electron_barrier_eV": 0.61, "hole_barrier_eV": 0.04, "hse06_band_gap_eV": 0.65, "interface_energy_J_per_m2": 0.26, "interface_energy_with_no_reservoir_J_per_m2": 0.48, "values_are": "means over the cells", "cells_without_a_result": 0, "barrier_standard_error_eV": 0.07, "barrier_standard_error_is": "from the 0.14 eV by which such a contact's cells usually scatter", "chemical_potentials_against_the_elements_eV": {"Ge": 0.0, "Hf": -1.56, "Rh": -0.52}, "cells": [{"contact_face": "(111)", "contact_strains_percent": [2.5, -1.4], "area_angstrom2": 80.5, "formula": "Ge85Hf17Rh52", "electron_barrier_eV": 0.58, "hole_barrier_eV": 0.07, "interface_energy_J_per_m2": 0.25, "rough_electron_barriers_at_the_semiconductors_upper_and_lower_faces_from_the_field_in_its_middle_eV": [0.53, 0.64], "k_mesh": [6, 2, 1], "largest_force_eV_per_angstrom": 0.116, "relaxation_settled": true, "thickest_mixed_layer_angstrom": 2.8, "contact_atoms": 69, "contact_atoms_over_3.6_angstrom_from_the_semiconductors": 29, "structure_from_the_learned_potential": {"lattice_angstrom": [[4.013, 4.013, 0.0], [-12.04, 8.027, 0.0], [-0.266, 0.307, 36.326]], "species": ["Hf", "Hf", "Rh", "Rh", "Rh", "Rh", "Rh", "Rh", "Rh", "Rh", "Hf", "Rh", "Ge", "Ge", "Hf", "Hf", "Hf", "Rh", "Rh", "Rh", "Rh", "Rh", "Rh", "Rh", "Ge", "Ge", "Rh", "Ge", "Ge", "Ge", "Ge", "Ge", "Ge", "Ge", "Ge", "Ge", "Ge", "Ge", "Ge", "Ge", "Ge", "Ge", "Ge", "Ge", "Ge", "Ge", "Ge", "Ge", "Ge", "Ge", "Ge", "Ge", "Ge", "Ge", "Ge", "Ge", "Ge", "Ge", "Ge", "Ge", "Ge", "Ge", "Ge", "Ge", "Ge", "Ge", "Ge", "Ge", "Ge", "Ge", "Ge", "Ge", "Ge", "Ge", "Ge", "Ge", "Ge", "Ge", "Ge", "Ge", "Ge", "Ge", "Ge", "Ge", "Ge", "Ge", "Ge", "Ge", "Ge", "Ge", "Ge", "Ge", "Ge", "Ge", "Ge", "Ge", "Ge", "Ge", "Ge", "Rh", "Ge", "Ge", "Ge", "Rh", "Ge", "Rh", "Rh", "Rh", "Rh", "Rh", "Hf", "Rh", "Ge", "Hf", "Ge", "Ge", "Ge", "Ge", "Rh", "Rh", "Rh", "Rh", "Rh", "Rh", "Rh", "Rh", "Hf", "Hf", "Rh", "Hf", "Hf", "Hf", "Hf", "Rh", "Rh", "Rh", "Rh", "Rh", "Rh", "Rh", "Rh", "Rh", "Hf", "Hf", "Hf", "Rh", "Rh", "Rh", "Rh", "Rh", "Rh", "Rh", "Rh", "Rh"], "cartesian_positions_angstrom": [[-5.502, 8.656, -15.102], [1.128, 1.84, -15.106], [-4.898, 5.912, -15.006], [-10.174, 7.298, -15.046], [-2.24, 5.213, -14.982], [-7.516, 6.599, -14.995], [3.129, 3.914, -15.004], [-1.558, 2.544, -14.987], [-2.887, 7.89, -14.973], [0.429, 4.508, -14.993], [-4.251, 3.179, -14.949], [-8.164, 9.332, -14.949], [-7.314, 8.125, -12.926], [1.65, 3.556, -12.887], [-7.596, 11.118, -12.91], [-6.426, 5.333, -12.875], [-1.184, 4.118, -12.873], [-3.795, 4.773, -12.736], [-4.575, 7.536, -12.742], [-9.015, 6.347, -12.678], [1.008, 5.916, -12.63], [-0.32, 1.583, -12.621], [-1.879, 6.694, -12.564], [-9.587, 9.219, -12.303], [-4.064, 3.164, -10.937], [-4.38, 6.106, -10.795], [-6.985, 9.311, -10.759], [-4.491, 8.971, -10.739], [-9.952, 7.451, -10.611], [-1.572, 1.979, -10.485], [-9.198, 10.14, -10.033], [-2.088, 6.111, -9.916], [-6.473, 5.806, -9.541], [-1.919, 3.917, -8.782], [2.14, 4.147, -8.796], [-6.271, 8.094, -8.629], [-9.94, 8.394, -8.382], [-2.049, 7.876, -8.215], [0.092, 4.014, -7.286], [4.004, 4.092, -7.171], [-3.882, 3.969, -7.119], [-4.203, 7.967, -7.085], [-8.035, 8.038, -6.96], [0.008, 2.06, -5.723], [-8.048, 5.97, -5.656], [-8.02, 10.109, -5.674], [0.031, 5.968, -5.72], [-4.029, 5.972, -5.67], [-6.02, 10.033, -4.257], [-2.007, 6.02, -4.257], [-6.02, 6.02, -4.257], [2.007, 2.007, -4.257], [-2.007, 2.007, -4.257], [-10.033, 8.027, -2.838], [-2.007, 8.027, -2.838], [-6.02, 8.027, -2.838], [2.007, 4.013, -2.838], [-2.007, 4.013, -2.838], [-4.013, 8.027, -1.419], [0.0, 4.013, -1.419], [-4.013, 4.013, -1.419], [-8.027, 8.027, -1.419], [4.013, 4.013, -1.419], [-8.027, 6.02, 0.0], [0.0, 6.02, 0.0], [-4.013, 6.02, 0.0], [-8.027, 10.033, 0.0], [0.0, 2.007, 0.0], [-2.007, 6.02, 1.419], [2.007, 2.007, 1.419], [-2.007, 2.007, 1.419], [-6.02, 6.02, 1.419], [-6.02, 10.033, 1.419], [-2.007, 8.027, 2.838], [2.007, 4.013, 2.838], [-2.007, 4.013, 2.838], [-6.02, 8.027, 2.838], [-10.033, 8.027, 2.838], [0.0, 4.013, 4.257], [-8.027, 8.027, 4.257], [4.013, 4.013, 4.257], [-4.013, 4.013, 4.257], [-4.013, 8.027, 4.257], [-0.038, 6.017, 5.611], [-8.06, 10.043, 5.785], [0.104, 1.996, 5.717], [-4.066, 6.032, 5.631], [-8.04, 6.003, 5.728], [-2.011, 1.98, 6.917], [-2.067, 6.042, 6.988], [-5.993, 6.05, 7.142], [-6.027, 10.01, 7.208], [-10.02, 10.026, 7.373], [-2.064, 3.995, 8.266], [-5.91, 3.973, 8.434], [-6.234, 7.971, 8.685], [1.986, 4.211, 8.639], [-9.532, 7.56, 9.144], [-0.031, 4.849, 9.921], [-10.078, 9.86, 9.948], [-0.498, 1.679, 10.073], [-7.665, 10.554, 10.151], [-3.554, 8.212, 10.214], [-7.548, 6.649, 10.348], [-4.515, 3.335, 10.372], [-2.135, 3.614, 10.591], [-5.811, 8.83, 10.941], [0.242, 3.363, 11.966], [0.362, 0.52, 12.046], [-2.201, 7.14, 12.132], [-8.687, 7.98, 12.215], [-4.093, 4.928, 12.285], [2.557, 2.799, 12.32], [-2.257, 1.611, 12.41], [-4.577, 7.382, 12.525], [-6.671, 5.699, 12.583], [-6.901, 10.251, 12.602], [-1.597, 4.783, 12.693], [-8.533, 9.574, 14.408], [-7.848, 6.931, 14.502], [0.189, 4.943, 14.486], [2.851, 4.275, 14.464], [-3.242, 8.249, 14.537], [-10.431, 7.627, 14.508], [-1.847, 2.957, 14.54], [-5.191, 6.242, 14.597], [-4.549, 3.566, 14.583], [0.796, 2.202, 14.58], [-2.606, 5.68, 14.646], [-5.839, 8.903, 14.735], [-8.075, 11.17, 16.756], [-6.745, 5.804, 16.842], [-1.388, 4.497, 16.833], [-0.716, 1.798, 16.78], [-7.418, 8.494, 16.802], [-2.05, 7.161, 16.846], [1.298, 3.797, 16.764], [-9.408, 6.49, 16.814], [-4.077, 5.108, 16.853], [-10.073, 9.165, 16.77], [-4.73, 7.802, 16.851], [-3.396, 2.461, 16.797], [-8.932, 8.065, 19.05], [-3.604, 6.668, 19.072], [1.735, 5.343, 19.025], [2.428, 2.687, 19.04], [-4.255, 9.37, 19.069], [-2.944, 3.987, 19.094], [0.414, 0.664, 19.009], [-6.273, 7.358, 19.069], [-0.93, 6.006, 19.084], [-6.943, 10.055, 19.045], [-5.61, 4.669, 19.102], [-0.264, 3.326, 19.046]]}, "structure_relaxed_in_r2scan": {"lattice_angstrom": [[4.013, 4.013, 0.0], [-12.04, 8.027, 0.0], [-0.243, 0.283, 36.306]], "species": ["Hf", "Hf", "Rh", "Rh", "Rh", "Rh", "Rh", "Rh", "Rh", "Rh", "Hf", "Rh", "Ge", "Ge", "Hf", "Hf", "Hf", "Rh", "Rh", "Rh", "Rh", "Rh", "Rh", "Rh", "Ge", "Ge", "Rh", "Ge", "Ge", "Ge", "Ge", "Ge", "Ge", "Ge", "Ge", "Ge", "Ge", "Ge", "Ge", "Ge", "Ge", "Ge", "Ge", "Ge", "Ge", "Ge", "Ge", "Ge", "Ge", "Ge", "Ge", "Ge", "Ge", "Ge", "Ge", "Ge", "Ge", "Ge", "Ge", "Ge", "Ge", "Ge", "Ge", "Ge", "Ge", "Ge", "Ge", "Ge", "Ge", "Ge", "Ge", "Ge", "Ge", "Ge", "Ge", "Ge", "Ge", "Ge", "Ge", "Ge", "Ge", "Ge", "Ge", "Ge", "Ge", "Ge", "Ge", "Ge", "Ge", "Ge", "Ge", "Ge", "Ge", "Ge", "Ge", "Ge", "Ge", "Ge", "Ge", "Rh", "Ge", "Ge", "Ge", "Rh", "Ge", "Rh", "Rh", "Rh", "Rh", "Rh", "Hf", "Rh", "Ge", "Hf", "Ge", "Ge", "Ge", "Ge", "Rh", "Rh", "Rh", "Rh", "Rh", "Rh", "Rh", "Rh", "Hf", "Hf", "Rh", "Hf", "Hf", "Hf", "Hf", "Rh", "Rh", "Rh", "Rh", "Rh", "Rh", "Rh", "Rh", "Rh", "Hf", "Hf", "Hf", "Rh", "Rh", "Rh", "Rh", "Rh", "Rh", "Rh", "Rh", "Rh"], "cartesian_positions_angstrom": [[-5.494, 8.658, -15.091], [1.12, 1.846, -15.079], [-4.884, 5.927, -14.98], [-10.166, 7.315, -15.026], [-2.234, 5.235, -14.974], [-7.516, 6.596, -14.989], [3.132, 3.936, -15.019], [-1.574, 2.553, -14.966], [-2.906, 7.884, -14.938], [0.447, 4.531, -14.98], [-4.256, 3.194, -14.943], [-8.2, 9.333, -14.965], [-7.381, 8.107, -12.998], [1.69, 3.62, -12.886], [-7.62, 11.043, -12.935], [-6.42, 5.337, -12.864], [-1.142, 4.13, -12.851], [-3.792, 4.766, -12.726], [-4.576, 7.568, -12.684], [-9.035, 6.343, -12.661], [0.968, 5.971, -12.656], [-0.379, 1.522, -12.591], [-1.878, 6.682, -12.525], [-9.64, 9.173, -12.305], [-4.079, 3.194, -10.91], [-4.375, 6.084, -10.789], [-7.008, 9.214, -10.831], [-4.474, 9.001, -10.709], [-10.039, 7.411, -10.605], [-1.634, 2.024, -10.461], [-9.216, 10.102, -10.049], [-2.11, 6.122, -9.885], [-6.451, 5.853, -9.532], [-1.938, 3.928, -8.738], [2.143, 4.132, -8.81], [-6.184, 8.127, -8.602], [-9.934, 8.36, -8.386], [-2.02, 7.922, -8.197], [0.093, 4.006, -7.278], [4.005, 4.085, -7.162], [-3.87, 3.972, -7.084], [-4.168, 7.961, -7.047], [-8.009, 8.048, -6.968], [0.013, 2.056, -5.717], [-8.036, 5.981, -5.652], [-8.024, 10.105, -5.669], [0.031, 5.962, -5.715], [-4.025, 5.971, -5.65], [-6.02, 10.033, -4.257], [-2.007, 6.02, -4.257], [-6.02, 6.02, -4.257], [2.007, 2.007, -4.257], [-2.007, 2.007, -4.257], [-10.033, 8.027, -2.838], [-2.007, 8.027, -2.838], [-6.02, 8.027, -2.838], [2.007, 4.013, -2.838], [-2.007, 4.013, -2.838], [-4.013, 8.027, -1.419], [0.0, 4.013, -1.419], [-4.013, 4.013, -1.419], [-8.027, 8.027, -1.419], [4.013, 4.013, -1.419], [-8.027, 6.02, 0.0], [0.0, 6.02, 0.0], [-4.013, 6.02, 0.0], [-8.027, 10.033, 0.0], [0.0, 2.007, 0.0], [-2.007, 6.02, 1.419], [2.007, 2.007, 1.419], [-2.007, 2.007, 1.419], [-6.02, 6.02, 1.419], [-6.02, 10.033, 1.419], [-2.007, 8.027, 2.838], [2.007, 4.013, 2.838], [-2.007, 4.013, 2.838], [-6.02, 8.027, 2.838], [-10.033, 8.027, 2.838], [0.0, 4.013, 4.257], [-8.027, 8.027, 4.257], [4.013, 4.013, 4.257], [-4.013, 4.013, 4.257], [-4.013, 8.027, 4.257], [-0.047, 6.012, 5.613], [-8.06, 10.042, 5.76], [0.106, 1.994, 5.702], [-4.074, 6.026, 5.629], [-8.052, 6.006, 5.705], [-2.01, 1.946, 6.903], [-2.076, 6.026, 6.998], [-6.016, 6.053, 7.127], [-6.041, 10.008, 7.171], [-10.018, 9.974, 7.349], [-2.051, 3.962, 8.255], [-5.95, 3.968, 8.44], [-6.254, 7.977, 8.688], [1.979, 4.221, 8.656], [-9.604, 7.589, 9.09], [0.022, 4.894, 9.989], [-10.089, 9.928, 9.882], [-0.478, 1.689, 10.095], [-7.644, 10.526, 10.16], [-3.608, 8.268, 10.244], [-7.64, 6.698, 10.291], [-4.502, 3.38, 10.344], [-2.097, 3.666, 10.575], [-5.861, 8.791, 10.964], [0.258, 3.352, 11.967], [0.384, 0.541, 12.06], [-2.182, 7.186, 12.117], [-8.668, 8.001, 12.234], [-4.039, 4.908, 12.284], [2.577, 2.833, 12.307], [-2.24, 1.682, 12.44], [-4.561, 7.369, 12.534], [-6.675, 5.696, 12.585], [-6.89, 10.268, 12.6], [-1.542, 4.827, 12.696], [-8.532, 9.61, 14.408], [-7.838, 6.934, 14.504], [0.2, 4.935, 14.482], [2.872, 4.283, 14.474], [-3.221, 8.264, 14.548], [-10.436, 7.639, 14.511], [-1.811, 2.99, 14.559], [-5.185, 6.228, 14.584], [-4.533, 3.568, 14.584], [0.81, 2.216, 14.576], [-2.595, 5.679, 14.653], [-5.821, 8.917, 14.727], [-8.063, 11.167, 16.763], [-6.725, 5.799, 16.83], [-1.366, 4.504, 16.838], [-0.709, 1.799, 16.779], [-7.412, 8.482, 16.786], [-2.042, 7.149, 16.844], [1.313, 3.796, 16.757], [-9.391, 6.492, 16.812], [-4.057, 5.106, 16.859], [-10.053, 9.152, 16.773], [-4.725, 7.799, 16.846], [-3.373, 2.459, 16.804], [-8.913, 8.057, 19.042], [-3.587, 6.666, 19.071], [1.755, 5.338, 19.021], [2.438, 2.692, 19.03], [-4.232, 9.366, 19.065], [-2.927, 3.985, 19.093], [0.427, 0.655, 19.006], [-6.255, 7.355, 19.072], [-0.914, 6.005, 19.077], [-6.923, 10.042, 19.023], [-5.604, 4.672, 19.095], [-0.252, 3.332, 19.051]]}}, {"contact_face": "(110)", "contact_strains_percent": [2.5, -3.4], "area_angstrom2": 64.4, "formula": "Ge59Hf15Rh45", "electron_barrier_eV": 0.71, "hole_barrier_eV": -0.05, "interface_energy_J_per_m2": 0.25, "rough_electron_barriers_at_the_semiconductors_upper_and_lower_faces_from_the_field_in_its_middle_eV": [0.76, 0.65], "depth_of_the_deepest_atom_whose_bonding_differs_from_the_bulks_angstrom": 4.4, "k_mesh": [6, 2, 1], "largest_force_eV_per_angstrom": 0.052, "relaxation_settled": true, "thickest_mixed_layer_angstrom": 1.5, "contact_atoms": 60, "contact_atoms_over_3.6_angstrom_from_the_semiconductors": 30, "structure_from_the_learned_potential": {"lattice_angstrom": [[4.013, 4.013, 0.0], [-8.027, 8.027, 0.0], [0.103, 0.791, 33.978]], "species": ["Rh", "Rh", "Rh", "Rh", "Rh", "Rh", "Hf", "Hf", "Hf", "Rh", "Rh", "Rh", "Ge", "Ge", "Ge", "Rh", "Rh", "Rh", "Ge", "Rh", "Ge", "Ge", "Ge", "Ge", "Ge", "Ge", "Ge", "Ge", "Ge", "Ge", "Ge", "Ge", "Ge", "Ge", "Ge", "Ge", "Ge", "Ge", "Ge", "Ge", "Ge", "Ge", "Ge", "Ge", "Ge", "Ge", "Ge", "Ge", "Ge", "Ge", "Ge", "Ge", "Ge", "Ge", "Ge", "Ge", "Ge", "Ge", "Ge", "Ge", "Ge", "Ge", "Ge", "Ge", "Ge", "Ge", "Ge", "Ge", "Ge", "Ge", "Rh", "Ge", "Rh", "Ge", "Ge", "Ge", "Ge", "Rh", "Rh", "Rh", "Hf", "Hf", "Hf", "Rh", "Rh", "Rh", "Rh", "Rh", "Rh", "Hf", "Rh", "Rh", "Hf", "Hf", "Rh", "Rh", "Rh", "Rh", "Rh", "Rh", "Rh", "Hf", "Hf", "Hf", "Rh", "Rh", "Rh", "Rh", "Rh", "Rh", "Rh", "Rh", "Rh", "Hf", "Hf", "Hf", "Rh", "Rh", "Rh"], "cartesian_positions_angstrom": [[-6.543, 6.561, -12.779], [-1.831, 5.891, -12.755], [-1.187, 1.18, -12.775], [-4.511, 8.515, -12.756], [-3.812, 3.9, -12.732], [0.805, 3.236, -12.714], [-2.149, 8.244, -11.522], [-4.896, 10.772, -11.55], [0.456, 5.64, -11.463], [-4.205, 6.208, -11.347], [-1.469, 3.554, -11.137], [-6.814, 8.89, -11.175], [-0.963, 1.314, -10.32], [-2.195, 5.653, -10.148], [-6.178, 6.782, -10.106], [-3.908, 3.898, -9.754], [0.951, 3.578, -9.756], [-4.262, 8.437, -9.673], [-6.158, 9.629, -8.833], [-4.292, 11.308, -8.985], [-2.16, 7.664, -8.638], [-1.841, 3.233, -8.613], [2.207, 4.8, -7.852], [-0.14, 7.993, -7.226], [-4.452, 8.03, -7.147], [-0.022, 4.008, -7.116], [-7.142, 8.05, -6.944], [0.033, 1.998, -5.678], [-0.048, 6.042, -5.704], [-4.037, 6.003, -5.75], [-3.989, 10.015, -5.698], [-2.007, 10.033, -4.257], [2.007, 2.007, -4.257], [2.007, 6.02, -4.257], [-2.007, 6.02, -4.257], [-6.02, 8.027, -2.838], [2.007, 4.013, -2.838], [-2.007, 4.013, -2.838], [-2.007, 8.027, -2.838], [0.0, 8.027, -1.419], [-4.013, 8.027, -1.419], [4.013, 4.013, -1.419], [0.0, 4.013, -1.419], [-4.013, 6.02, 0.0], [-4.013, 10.033, 0.0], [0.0, 2.007, 0.0], [0.0, 6.02, 0.0], [2.007, 6.02, 1.419], [-2.007, 6.02, 1.419], [-2.007, 10.033, 1.419], [2.007, 2.007, 1.419], [-2.007, 4.013, 2.838], [-2.007, 8.027, 2.838], [-6.02, 8.027, 2.838], [2.007, 4.013, 2.838], [4.013, 4.013, 4.257], [0.0, 4.013, 4.257], [0.0, 8.027, 4.257], [-4.013, 8.027, 4.257], [-0.035, 2.024, 5.704], [-0.07, 6.039, 5.781], [-4.022, 5.954, 5.685], [-3.983, 10.062, 5.609], [-5.967, 9.99, 7.005], [-2.055, 9.738, 7.085], [2.003, 6.032, 7.208], [-2.118, 6.183, 7.262], [-5.244, 7.878, 8.043], [2.305, 3.915, 8.5], [-2.206, 4.065, 8.73], [-2.838, 8.091, 8.741], [-4.414, 4.724, 9.6], [-1.201, 1.91, 9.854], [-6.386, 7.501, 10.215], [0.59, 3.59, 10.198], [-4.423, 9.33, 10.242], [-1.891, 6.528, 10.319], [-4.131, 6.892, 11.153], [-1.401, 4.391, 11.175], [1.323, 1.631, 11.351], [0.7, 6.383, 11.502], [3.228, 3.75, 11.537], [-2.082, 9.004, 11.703], [-1.044, 2.045, 12.775], [0.928, 4.043, 12.792], [-3.719, 4.654, 12.806], [-4.422, 9.346, 12.83], [-6.434, 7.334, 12.844], [-1.71, 6.648, 12.845], [-4.075, 7.0, 14.208], [3.27, 3.673, 14.213], [0.616, 6.344, 14.216], [1.266, 1.673, 14.227], [-1.406, 4.332, 14.238], [-2.071, 9.0, 14.284], [-3.732, 4.665, 15.619], [-6.418, 7.354, 15.62], [-1.062, 1.999, 15.606], [-1.733, 6.661, 15.638], [-4.422, 9.347, 15.625], [0.934, 4.005, 15.617], [-2.071, 9.02, 17.033], [3.273, 3.668, 17.008], [0.608, 6.342, 17.019], [-4.076, 7.008, 17.008], [1.272, 1.665, 17.021], [-1.398, 4.331, 17.025], [-1.729, 6.666, 18.419], [-4.418, 9.348, 18.417], [0.931, 4.003, 18.424], [-3.73, 4.662, 18.421], [-6.427, 7.354, 18.409], [-1.066, 1.996, 18.404], [-4.085, 7.003, 19.785], [1.272, 1.684, 19.819], [-1.394, 4.33, 19.821], [-2.062, 9.018, 19.796], [3.27, 3.665, 19.78], [0.614, 6.348, 19.82]]}, "structure_relaxed_in_r2scan": {"lattice_angstrom": [[4.013, 4.013, 0.0], [-8.027, 8.027, 0.0], [0.081, 0.85, 33.978]], "species": ["Rh", "Rh", "Rh", "Rh", "Rh", "Rh", "Hf", "Hf", "Hf", "Rh", "Rh", "Rh", "Ge", "Ge", "Ge", "Rh", "Rh", "Rh", "Ge", "Rh", "Ge", "Ge", "Ge", "Ge", "Ge", "Ge", "Ge", "Ge", "Ge", "Ge", "Ge", "Ge", "Ge", "Ge", "Ge", "Ge", "Ge", "Ge", "Ge", "Ge", "Ge", "Ge", "Ge", "Ge", "Ge", "Ge", "Ge", "Ge", "Ge", "Ge", "Ge", "Ge", "Ge", "Ge", "Ge", "Ge", "Ge", "Ge", "Ge", "Ge", "Ge", "Ge", "Ge", "Ge", "Ge", "Ge", "Ge", "Ge", "Ge", "Ge", "Rh", "Ge", "Rh", "Ge", "Ge", "Ge", "Ge", "Rh", "Rh", "Rh", "Hf", "Hf", "Hf", "Rh", "Rh", "Rh", "Rh", "Rh", "Rh", "Hf", "Rh", "Rh", "Hf", "Hf", "Rh", "Rh", "Rh", "Rh", "Rh", "Rh", "Rh", "Hf", "Hf", "Hf", "Rh", "Rh", "Rh", "Rh", "Rh", "Rh", "Rh", "Rh", "Rh", "Hf", "Hf", "Hf", "Rh", "Rh", "Rh"], "cartesian_positions_angstrom": [[-6.534, 6.516, -12.794], [-1.831, 5.837, -12.784], [-1.168, 1.11, -12.773], [-4.495, 8.454, -12.759], [-3.806, 3.848, -12.771], [0.795, 3.192, -12.694], [-2.136, 8.19, -11.546], [-4.882, 10.72, -11.547], [0.467, 5.586, -11.486], [-4.2, 6.145, -11.41], [-1.51, 3.532, -11.218], [-6.793, 8.797, -11.238], [-0.892, 1.349, -10.348], [-2.169, 5.636, -10.185], [-6.177, 6.699, -10.108], [-3.879, 3.896, -9.708], [0.882, 3.442, -9.804], [-4.298, 8.366, -9.706], [-6.161, 9.554, -8.814], [-4.324, 11.316, -9.043], [-2.158, 7.706, -8.646], [-1.852, 3.13, -8.623], [2.152, 4.729, -7.89], [-0.189, 7.996, -7.191], [-4.52, 8.04, -7.159], [-0.072, 3.98, -7.115], [-7.274, 8.066, -6.91], [0.031, 2.002, -5.63], [-0.051, 6.032, -5.709], [-4.042, 6.012, -5.754], [-3.984, 9.997, -5.692], [-2.007, 10.033, -4.257], [2.007, 2.007, -4.257], [2.007, 6.02, -4.257], [-2.007, 6.02, -4.257], [-6.02, 8.027, -2.838], [2.007, 4.013, -2.838], [-2.007, 4.013, -2.838], [-2.007, 8.027, -2.838], [0.0, 8.027, -1.419], [-4.013, 8.027, -1.419], [4.013, 4.013, -1.419], [0.0, 4.013, -1.419], [-4.013, 6.02, 0.0], [-4.013, 10.033, 0.0], [0.0, 2.007, 0.0], [0.0, 6.02, 0.0], [2.007, 6.02, 1.419], [-2.007, 6.02, 1.419], [-2.007, 10.033, 1.419], [2.007, 2.007, 1.419], [-2.007, 4.013, 2.838], [-2.007, 8.027, 2.838], [-6.02, 8.027, 2.838], [2.007, 4.013, 2.838], [4.013, 4.013, 4.257], [0.0, 4.013, 4.257], [0.0, 8.027, 4.257], [-4.013, 8.027, 4.257], [-0.018, 2.028, 5.69], [-0.1, 6.04, 5.766], [-4.022, 5.956, 5.676], [-3.962, 10.065, 5.613], [-5.961, 9.963, 6.992], [-2.035, 9.708, 7.084], [2.001, 6.004, 7.159], [-2.119, 6.2, 7.257], [-5.246, 7.873, 8.08], [2.306, 3.91, 8.474], [-2.203, 4.06, 8.683], [-2.809, 8.094, 8.757], [-4.276, 4.727, 9.783], [-1.217, 1.926, 9.785], [-6.394, 7.504, 10.23], [0.58, 3.597, 10.227], [-4.472, 9.346, 10.168], [-1.888, 6.531, 10.303], [-4.128, 6.943, 11.185], [-1.424, 4.398, 11.176], [1.302, 1.634, 11.373], [0.689, 6.369, 11.515], [3.226, 3.734, 11.56], [-2.156, 9.026, 11.682], [-1.054, 2.049, 12.751], [0.904, 4.036, 12.794], [-3.759, 4.66, 12.742], [-4.461, 9.331, 12.832], [-6.425, 7.343, 12.845], [-1.725, 6.646, 12.818], [-4.078, 6.99, 14.209], [3.248, 3.672, 14.228], [0.583, 6.346, 14.223], [1.24, 1.679, 14.228], [-1.441, 4.327, 14.226], [-2.089, 9.003, 14.281], [-3.756, 4.667, 15.616], [-6.434, 7.357, 15.626], [-1.089, 1.997, 15.602], [-1.749, 6.667, 15.63], [-4.434, 9.351, 15.614], [0.914, 4.02, 15.625], [-2.089, 9.018, 17.021], [3.258, 3.664, 16.998], [0.591, 6.345, 17.011], [-4.087, 7.008, 17.004], [1.252, 1.666, 17.008], [-1.417, 4.324, 17.013], [-1.749, 6.66, 18.394], [-4.438, 9.353, 18.387], [0.916, 4.005, 18.41], [-3.752, 4.663, 18.397], [-6.444, 7.358, 18.392], [-1.079, 1.99, 18.383], [-4.095, 7.006, 19.775], [1.269, 1.702, 19.815], [-1.41, 4.32, 19.806], [-2.083, 9.022, 19.756], [3.264, 3.676, 19.763], [0.6, 6.346, 19.794]]}}, {"contact_face": "(100)", "contact_strains_percent": [2.5, 2.5], "area_angstrom2": 64.4, "formula": "Ge76Hf16Rh40", "electron_barrier_eV": 0.61, "hole_barrier_eV": 0.05, "interface_energy_J_per_m2": 0.24, "k_mesh": [4, 4, 1], "largest_force_eV_per_angstrom": 0.05, "relaxation_settled": true, "thickest_mixed_layer_angstrom": 0.0, "contact_atoms": 56, "contact_atoms_over_3.6_angstrom_from_the_semiconductors": 40, "structure_from_the_learned_potential": {"lattice_angstrom": [[8.027, 0.0, 0.0], [0.0, 8.027, 0.0], [-4.034, -0.005, 40.688]], "species": ["Rh", "Rh", "Rh", "Rh", "Rh", "Rh", "Rh", "Rh", "Hf", "Hf", "Hf", "Hf", "Rh", "Rh", "Rh", "Rh", "Ge", "Ge", "Ge", "Ge", "Ge", "Ge", "Ge", "Ge", "Ge", "Ge", "Ge", "Ge", "Ge", "Ge", "Ge", "Ge", "Ge", "Ge", "Ge", "Ge", "Ge", "Ge", "Ge", "Ge", "Ge", "Ge", "Ge", "Ge", "Ge", "Ge", "Ge", "Ge", "Ge", "Ge", "Ge", "Ge", "Ge", "Ge", "Ge", "Ge", "Ge", "Ge", "Ge", "Ge", "Ge", "Ge", "Ge", "Ge", "Ge", "Ge", "Ge", "Ge", "Ge", "Ge", "Ge", "Ge", "Ge", "Ge", "Ge", "Ge", "Ge", "Ge", "Ge", "Ge", "Ge", "Ge", "Ge", "Ge", "Ge", "Ge", "Ge", "Ge", "Ge", "Ge", "Ge", "Ge", "Rh", "Rh", "Rh", "Rh", "Hf", "Hf", "Hf", "Hf", "Rh", "Rh", "Rh", "Rh", "Rh", "Rh", "Rh", "Rh", "Hf", "Hf", "Hf", "Hf", "Rh", "Rh", "Rh", "Rh", "Rh", "Rh", "Rh", "Rh", "Rh", "Rh", "Rh", "Rh", "Hf", "Hf", "Hf", "Hf", "Rh", "Rh", "Rh", "Rh"], "cartesian_positions_angstrom": [[4.023, 8.035, -16.503], [8.037, 4.021, -16.503], [8.037, 8.035, -16.502], [4.023, 4.021, -16.502], [6.029, 2.015, -16.495], [6.029, 6.028, -16.495], [2.016, 6.028, -16.495], [2.015, 2.015, -16.495], [4.023, 2.016, -14.746], [8.036, 6.029, -14.746], [8.036, 2.017, -14.746], [4.022, 6.03, -14.746], [2.016, 4.021, -14.517], [6.029, 8.035, -14.517], [2.016, 8.035, -14.517], [6.029, 4.021, -14.517], [4.021, 4.021, -12.836], [8.035, 8.034, -12.836], [8.035, 4.021, -12.836], [4.021, 8.034, -12.836], [8.04, 6.028, -11.372], [4.027, 6.028, -11.373], [8.04, 2.014, -11.374], [4.027, 2.015, -11.374], [6.032, 6.028, -9.955], [2.02, 6.027, -9.955], [2.02, 2.014, -9.959], [6.032, 2.014, -9.959], [2.014, 8.035, -8.532], [6.028, 4.019, -8.532], [6.028, 8.036, -8.533], [2.014, 4.018, -8.533], [8.033, 0.002, -7.105], [8.034, 4.019, -7.105], [4.02, 0.002, -7.106], [4.02, 4.019, -7.106], [4.014, 6.023, -5.679], [4.014, 2.01, -5.682], [0.001, 6.023, -5.678], [0.001, 2.01, -5.682], [6.02, 2.007, -4.257], [6.02, 6.02, -4.257], [2.007, 2.007, -4.257], [2.007, 6.02, -4.257], [6.02, 4.013, -2.838], [6.02, 8.027, -2.838], [2.007, 4.013, -2.838], [2.007, 8.027, -2.838], [0.0, 0.0, -1.419], [0.0, 4.013, -1.419], [4.013, 0.0, -1.419], [4.013, 4.013, -1.419], [0.0, 2.007, 0.0], [0.0, 6.02, 0.0], [4.013, 2.007, 0.0], [4.013, 6.02, 0.0], [2.007, 6.02, 1.419], [2.007, 2.007, 1.419], [6.02, 6.02, 1.419], [6.02, 2.007, 1.419], [2.007, 8.027, 2.838], [2.007, 4.013, 2.838], [6.02, 8.027, 2.838], [6.02, 4.013, 2.838], [4.013, 4.013, 4.257], [4.013, 0.0, 4.257], [8.027, 4.013, 4.257], [8.027, 0.0, 4.257], [4.009, 6.02, 5.682], [4.009, 2.006, 5.682], [8.022, 6.02, 5.682], [8.022, 2.006, 5.682], [2.001, 2.003, 7.108], [2.001, 6.016, 7.106], [6.014, 2.004, 7.108], [6.014, 6.017, 7.107], [1.998, 4.009, 8.536], [6.012, 4.01, 8.536], [1.998, 8.022, 8.535], [6.012, 8.022, 8.536], [4.004, 8.018, 9.96], [8.017, 8.017, 9.961], [8.017, 4.003, 9.961], [4.004, 4.004, 9.96], [8.016, 1.996, 11.379], [8.016, 6.009, 11.378], [4.003, 6.009, 11.377], [4.003, 1.996, 11.378], [6.008, 2.001, 12.839], [6.008, 6.013, 12.84], [1.994, 6.013, 12.84], [1.995, 2.001, 12.84], [6.008, 4.012, 14.522], [6.008, 8.025, 14.522], [1.995, 8.025, 14.522], [1.995, 4.011, 14.522], [8.014, 2.004, 14.746], [8.014, 6.018, 14.746], [4.001, 6.018, 14.746], [4.002, 2.003, 14.746], [4.003, 4.012, 16.497], [8.017, 4.012, 16.497], [4.003, 8.025, 16.498], [8.017, 8.025, 16.498], [1.995, 2.005, 16.504], [1.995, 6.018, 16.505], [6.009, 6.018, 16.505], [6.009, 2.005, 16.505], [8.014, 2.009, 18.447], [8.014, 6.022, 18.447], [4.0, 2.009, 18.447], [4.0, 6.022, 18.447], [1.997, 4.014, 18.432], [1.997, 8.027, 18.432], [6.01, 4.014, 18.432], [6.01, 8.027, 18.432], [1.996, 2.007, 20.348], [1.996, 6.02, 20.348], [6.009, 2.007, 20.348], [6.009, 6.02, 20.348], [8.017, 4.014, 20.343], [8.017, 8.028, 20.343], [4.004, 4.014, 20.343], [4.004, 8.028, 20.343], [8.014, 2.011, 22.242], [8.014, 6.024, 22.242], [4.0, 2.01, 22.242], [4.0, 6.024, 22.242], [1.997, 4.015, 22.262], [1.997, 8.029, 22.262], [6.01, 4.015, 22.262], [6.01, 8.029, 22.262]]}, "structure_relaxed_in_r2scan": {"lattice_angstrom": [[8.027, 0.0, 0.0], [0.0, 8.027, 0.0], [-4.032, -0.009, 40.665]], "species": ["Rh", "Rh", "Rh", "Rh", "Rh", "Rh", "Rh", "Rh", "Hf", "Hf", "Hf", "Hf", "Rh", "Rh", "Rh", "Rh", "Ge", "Ge", "Ge", "Ge", "Ge", "Ge", "Ge", "Ge", "Ge", "Ge", "Ge", "Ge", "Ge", "Ge", "Ge", "Ge", "Ge", "Ge", "Ge", "Ge", "Ge", "Ge", "Ge", "Ge", "Ge", "Ge", "Ge", "Ge", "Ge", "Ge", "Ge", "Ge", "Ge", "Ge", "Ge", "Ge", "Ge", "Ge", "Ge", "Ge", "Ge", "Ge", "Ge", "Ge", "Ge", "Ge", "Ge", "Ge", "Ge", "Ge", "Ge", "Ge", "Ge", "Ge", "Ge", "Ge", "Ge", "Ge", "Ge", "Ge", "Ge", "Ge", "Ge", "Ge", "Ge", "Ge", "Ge", "Ge", "Ge", "Ge", "Ge", "Ge", "Ge", "Ge", "Ge", "Ge", "Rh", "Rh", "Rh", "Rh", "Hf", "Hf", "Hf", "Hf", "Rh", "Rh", "Rh", "Rh", "Rh", "Rh", "Rh", "Rh", "Hf", "Hf", "Hf", "Hf", "Rh", "Rh", "Rh", "Rh", "Rh", "Rh", "Rh", "Rh", "Rh", "Rh", "Rh", "Rh", "Hf", "Hf", "Hf", "Hf", "Rh", "Rh", "Rh", "Rh"], "cartesian_positions_angstrom": [[4.023, 8.035, -16.513], [8.036, 4.022, -16.513], [8.036, 8.035, -16.513], [4.023, 4.022, -16.513], [6.029, 2.015, -16.49], [6.029, 6.028, -16.49], [2.016, 6.028, -16.49], [2.016, 2.015, -16.49], [4.022, 2.015, -14.765], [8.036, 6.028, -14.765], [8.036, 2.015, -14.765], [4.022, 6.028, -14.765], [2.016, 4.022, -14.513], [6.029, 8.035, -14.513], [2.016, 8.035, -14.513], [6.029, 4.022, -14.513], [4.022, 4.021, -12.843], [8.035, 8.035, -12.843], [8.035, 4.021, -12.843], [4.022, 8.035, -12.843], [8.035, 6.028, -11.384], [4.021, 6.028, -11.384], [8.034, 2.014, -11.384], [4.021, 2.014, -11.384], [6.027, 6.026, -9.966], [2.014, 6.026, -9.966], [2.014, 2.012, -9.966], [6.028, 2.012, -9.966], [2.011, 8.032, -8.539], [6.025, 4.018, -8.539], [6.024, 8.032, -8.539], [2.011, 4.018, -8.539], [8.031, 0.003, -7.112], [8.031, 4.016, -7.112], [4.017, 0.003, -7.111], [4.017, 4.016, -7.112], [4.014, 6.022, -5.685], [4.014, 2.009, -5.685], [0.001, 6.022, -5.685], [0.001, 2.009, -5.685], [6.02, 2.007, -4.257], [6.02, 6.02, -4.257], [2.007, 2.007, -4.257], [2.007, 6.02, -4.257], [6.02, 4.013, -2.838], [6.02, 8.027, -2.838], [2.007, 4.013, -2.838], [2.007, 8.027, -2.838], [0.0, 0.0, -1.419], [0.0, 4.013, -1.419], [4.013, 0.0, -1.419], [4.013, 4.013, -1.419], [0.0, 2.007, 0.0], [0.0, 6.02, 0.0], [4.013, 2.007, 0.0], [4.013, 6.02, 0.0], [2.007, 6.02, 1.419], [2.007, 2.007, 1.419], [6.02, 6.02, 1.419], [6.02, 2.007, 1.419], [2.007, 8.027, 2.838], [2.007, 4.013, 2.838], [6.02, 8.027, 2.838], [6.02, 4.013, 2.838], [4.013, 4.013, 4.257], [4.013, 0.0, 4.257], [8.027, 4.013, 4.257], [8.027, 0.0, 4.257], [4.011, 6.02, 5.686], [4.011, 2.006, 5.686], [8.024, 6.02, 5.686], [8.024, 2.006, 5.686], [2.003, 2.005, 7.114], [2.003, 6.018, 7.114], [6.017, 2.005, 7.114], [6.017, 6.018, 7.114], [2.001, 4.011, 8.543], [6.015, 4.012, 8.543], [2.001, 8.025, 8.544], [6.015, 8.025, 8.544], [4.007, 8.024, 9.972], [8.021, 8.024, 9.972], [8.021, 4.01, 9.972], [4.007, 4.01, 9.972], [8.019, 2.003, 11.392], [8.019, 6.017, 11.392], [4.005, 6.017, 11.392], [4.005, 2.004, 11.392], [6.011, 2.004, 12.852], [6.011, 6.017, 12.852], [1.998, 6.017, 12.852], [1.998, 2.004, 12.852], [6.011, 4.012, 14.524], [6.011, 8.025, 14.524], [1.998, 8.025, 14.524], [1.998, 4.012, 14.524], [8.018, 2.005, 14.775], [8.018, 6.019, 14.775], [4.004, 6.019, 14.775], [4.004, 2.005, 14.775], [4.004, 4.012, 16.501], [8.017, 4.012, 16.501], [4.004, 8.025, 16.501], [8.017, 8.025, 16.501], [1.998, 2.005, 16.524], [1.998, 6.019, 16.524], [6.011, 6.019, 16.524], [6.011, 2.005, 16.524], [8.017, 2.006, 18.456], [8.017, 6.019, 18.456], [4.004, 2.006, 18.456], [4.004, 6.019, 18.456], [1.998, 4.012, 18.424], [1.998, 8.025, 18.424], [6.011, 4.012, 18.424], [6.011, 8.025, 18.424], [1.997, 2.006, 20.339], [1.997, 6.019, 20.339], [6.011, 2.006, 20.339], [6.011, 6.019, 20.339], [8.017, 4.012, 20.338], [8.017, 8.026, 20.338], [4.004, 4.012, 20.338], [4.004, 8.026, 20.338], [8.017, 2.006, 22.22], [8.017, 6.02, 22.22], [4.004, 2.006, 22.22], [4.004, 6.02, 22.22], [1.997, 4.013, 22.254], [1.997, 8.026, 22.254], [6.011, 4.013, 22.254], [6.011, 8.026, 22.254]]}}, {"contact_face": "(100)", "contact_strains_percent": [2.5, 2.5], "area_angstrom2": 80.5, "formula": "Ge81Hf16Rh54", "electron_barrier_eV": 0.55, "hole_barrier_eV": 0.1, "interface_energy_J_per_m2": 0.32, "rough_electron_barriers_at_the_semiconductors_upper_and_lower_faces_from_the_field_in_its_middle_eV": [0.41, 0.69], "depth_of_the_deepest_atom_whose_bonding_differs_from_the_bulks_angstrom": 4.3, "k_mesh": [4, 4, 1], "largest_force_eV_per_angstrom": 0.102, "relaxation_settled": true, "thickest_mixed_layer_angstrom": 2.2, "contact_atoms": 70, "contact_atoms_over_3.6_angstrom_from_the_semiconductors": 32, "structure_from_the_learned_potential": {"lattice_angstrom": [[4.013, 8.027, 0.0], [-8.027, 4.013, 0.0], [4.524, -1.827, 35.066]], "species": ["Hf", "Hf", "Hf", "Hf", "Rh", "Rh", "Hf", "Rh", "Rh", "Rh", "Ge", "Ge", "Rh", "Ge", "Rh", "Rh", "Rh", "Rh", "Rh", "Rh", "Ge", "Ge", "Rh", "Ge", "Ge", "Ge", "Rh", "Ge", "Ge", "Ge", "Ge", "Ge", "Ge", "Ge", "Ge", "Ge", "Ge", "Ge", "Ge", "Ge", "Ge", "Ge", "Ge", "Ge", "Ge", "Ge", "Ge", "Ge", "Ge", "Ge", "Ge", "Ge", "Ge", "Ge", "Ge", "Ge", "Ge", "Ge", "Ge", "Ge", "Ge", "Ge", "Ge", "Ge", "Ge", "Ge", "Ge", "Ge", "Ge", "Ge", "Ge", "Ge", "Ge", "Ge", "Ge", "Ge", "Ge", "Ge", "Ge", "Ge", "Ge", "Ge", "Ge", "Ge", "Ge", "Ge", "Ge", "Ge", "Ge", "Ge", "Ge", "Hf", "Ge", "Ge", "Ge", "Ge", "Ge", "Ge", "Ge", "Ge", "Ge", "Rh", "Rh", "Rh", "Rh", "Rh", "Rh", "Rh", "Rh", "Rh", "Rh", "Rh", "Rh", "Rh", "Rh", "Rh", "Hf", "Hf", "Hf", "Hf", "Hf", "Rh", "Rh", "Rh", "Rh", "Rh", "Rh", "Rh", "Rh", "Rh", "Rh", "Hf", "Hf", "Hf", "Hf", "Hf", "Rh", "Rh", "Rh", "Rh", "Rh", "Rh", "Rh", "Rh", "Rh", "Rh", "Rh", "Rh", "Rh", "Rh", "Rh"], "cartesian_positions_angstrom": [[-4.488, 7.473, -14.549], [-0.966, 9.859, -14.549], [-1.985, 4.025, -14.543], [1.419, 6.677, -14.504], [-4.755, 4.568, -14.469], [-3.876, 10.195, -14.442], [-7.54, 5.044, -14.407], [0.842, 3.895, -14.337], [-2.308, 1.388, -14.306], [-1.806, 6.868, -14.125], [-0.305, 5.409, -12.704], [-2.646, 8.76, -12.676], [-6.279, 3.328, -12.545], [-3.547, 5.513, -12.571], [2.992, 7.795, -12.445], [-5.878, 6.31, -12.409], [0.137, 7.952, -12.417], [-5.311, 9.053, -12.282], [-3.538, 3.048, -12.191], [-0.721, 2.806, -12.134], [-7.364, 4.943, -11.058], [-2.383, 1.24, -11.033], [-1.955, 6.639, -10.943], [1.016, 3.914, -10.755], [-4.388, 7.255, -10.654], [-2.085, 4.219, -10.547], [-2.957, 9.318, -10.41], [-5.234, 2.981, -10.384], [3.093, 6.61, -10.283], [0.488, 6.505, -10.342], [-1.991, 7.901, -8.732], [-5.978, 4.629, -8.542], [1.991, 8.928, -8.52], [-5.983, 7.188, -8.485], [-2.017, 3.418, -8.233], [-0.004, 8.115, -7.24], [0.009, 0.082, -7.212], [-3.96, 7.942, -7.181], [0.069, 3.952, -7.067], [-4.056, 4.05, -7.02], [-0.047, 10.027, -5.671], [-3.989, 6.046, -5.628], [-4.025, 10.033, -5.788], [0.01, 1.982, -5.624], [0.031, 6.07, -5.755], [2.007, 6.02, -4.257], [-2.007, 2.007, -4.257], [-2.007, 6.02, -4.257], [-2.007, 10.033, -4.257], [-6.02, 6.02, -4.257], [2.007, 8.027, -2.838], [-2.007, 4.013, -2.838], [-2.007, 8.027, -2.838], [-6.02, 4.013, -2.838], [-6.02, 8.027, -2.838], [-4.013, 8.027, -1.419], [0.0, 0.0, -1.419], [0.0, 4.013, -1.419], [0.0, 8.027, -1.419], [-4.013, 4.013, -1.419], [-4.013, 10.033, 0.0], [0.0, 2.007, 0.0], [0.0, 6.02, 0.0], [0.0, 10.033, 0.0], [-4.013, 6.02, 0.0], [-2.007, 6.02, 1.419], [-2.007, 10.033, 1.419], [-6.02, 6.02, 1.419], [2.007, 6.02, 1.419], [-2.007, 2.007, 1.419], [-2.007, 8.027, 2.838], [-6.02, 4.013, 2.838], [-6.02, 8.027, 2.838], [2.007, 8.027, 2.838], [-2.007, 4.013, 2.838], [0.0, 4.013, 4.257], [0.0, 8.027, 4.257], [-4.013, 4.013, 4.257], [-4.013, 8.027, 4.257], [0.0, 0.0, 4.257], [-0.032, 5.98, 5.69], [-0.004, 10.068, 5.713], [-4.02, 5.991, 5.703], [-3.93, 10.007, 5.687], [0.036, 2.046, 5.748], [-2.036, 5.328, 7.034], [2.072, 5.716, 7.026], [-5.967, 5.631, 7.157], [-1.98, 10.073, 7.238], [-2.036, 2.684, 7.106], [1.953, 8.124, 7.577], [0.224, 5.568, 9.144], [-5.869, 3.595, 9.306], [-5.493, 6.471, 9.429], [-2.194, 8.755, 9.401], [-2.992, 3.078, 9.506], [-0.623, 0.018, 9.58], [-2.555, 5.935, 9.457], [-0.223, 2.847, 9.448], [2.952, 5.221, 9.566], [0.593, 8.332, 9.64], [-3.809, 7.566, 10.854], [-4.254, 4.76, 10.803], [-3.398, 10.406, 10.916], [-7.023, 5.201, 10.934], [-0.65, 9.999, 10.938], [-1.029, 7.141, 10.984], [1.37, 3.994, 11.026], [-1.413, 4.377, 11.01], [1.772, 6.754, 11.104], [-1.808, 1.586, 11.085], [-5.818, 3.572, 12.946], [-2.646, 5.984, 12.96], [-4.994, 9.161, 12.98], [-0.193, 2.774, 12.999], [0.57, 8.394, 12.998], [-5.407, 6.358, 13.025], [-2.23, 8.793, 13.031], [-3.052, 3.196, 13.048], [3.441, 7.985, 13.062], [0.165, 5.578, 13.058], [-1.426, 4.381, 14.908], [-3.822, 7.581, 14.902], [1.8, 6.779, 14.888], [-0.616, 9.991, 14.904], [1.004, 1.167, 14.915], [1.41, 3.97, 14.9], [-1.033, 7.186, 14.909], [-3.41, 10.388, 14.905], [-1.817, 1.566, 14.892], [-4.238, 4.777, 14.913], [0.2, 5.578, 16.816], [-2.235, 8.794, 16.822], [3.378, 7.971, 16.806], [-3.016, 3.166, 16.795], [-5.41, 6.414, 16.823], [-0.209, 2.778, 16.813], [-2.635, 5.985, 16.83], [-5.019, 9.193, 16.834], [0.594, 8.379, 16.818], [-5.82, 3.562, 16.825], [-1.446, 4.375, 18.722], [-3.858, 7.616, 18.796], [1.821, 6.757, 18.761], [-0.573, 10.018, 18.73], [1.001, 1.157, 18.669], [1.384, 3.979, 18.752], [-1.033, 7.2, 18.699], [-3.412, 10.377, 18.745], [-1.821, 1.56, 18.718], [-4.21, 4.769, 18.737]]}, "structure_relaxed_in_r2scan": {"lattice_angstrom": [[4.013, 8.027, 0.0], [-8.027, 4.013, 0.0], [4.505, -1.806, 35.023]], "species": ["Hf", "Hf", "Hf", "Hf", "Rh", "Rh", "Hf", "Rh", "Rh", "Rh", "Ge", "Ge", "Rh", "Ge", "Rh", "Rh", "Rh", "Rh", "Rh", "Rh", "Ge", "Ge", "Rh", "Ge", "Ge", "Ge", "Rh", "Ge", "Ge", "Ge", "Ge", "Ge", "Ge", "Ge", "Ge", "Ge", "Ge", "Ge", "Ge", "Ge", "Ge", "Ge", "Ge", "Ge", "Ge", "Ge", "Ge", "Ge", "Ge", "Ge", "Ge", "Ge", "Ge", "Ge", "Ge", "Ge", "Ge", "Ge", "Ge", "Ge", "Ge", "Ge", "Ge", "Ge", "Ge", "Ge", "Ge", "Ge", "Ge", "Ge", "Ge", "Ge", "Ge", "Ge", "Ge", "Ge", "Ge", "Ge", "Ge", "Ge", "Ge", "Ge", "Ge", "Ge", "Ge", "Ge", "Ge", "Ge", "Ge", "Ge", "Ge", "Hf", "Ge", "Ge", "Ge", "Ge", "Ge", "Ge", "Ge", "Ge", "Ge", "Rh", "Rh", "Rh", "Rh", "Rh", "Rh", "Rh", "Rh", "Rh", "Rh", "Rh", "Rh", "Rh", "Rh", "Rh", "Hf", "Hf", "Hf", "Hf", "Hf", "Rh", "Rh", "Rh", "Rh", "Rh", "Rh", "Rh", "Rh", "Rh", "Rh", "Hf", "Hf", "Hf", "Hf", "Hf", "Rh", "Rh", "Rh", "Rh", "Rh", "Rh", "Rh", "Rh", "Rh", "Rh", "Rh", "Rh", "Rh", "Rh", "Rh"], "cartesian_positions_angstrom": [[-4.437, 7.432, -14.561], [-0.934, 9.83, -14.55], [-1.955, 4.009, -14.523], [1.432, 6.657, -14.475], [-4.751, 4.529, -14.454], [-3.873, 10.192, -14.445], [-7.538, 5.024, -14.414], [0.907, 3.86, -14.306], [-2.298, 1.366, -14.262], [-1.732, 6.856, -14.145], [-0.288, 5.389, -12.672], [-2.601, 8.724, -12.689], [-6.275, 3.304, -12.579], [-3.518, 5.483, -12.581], [2.981, 7.75, -12.414], [-5.858, 6.252, -12.434], [0.149, 7.91, -12.327], [-5.237, 8.982, -12.336], [-3.544, 3.012, -12.18], [-0.738, 2.787, -12.128], [-7.354, 4.913, -11.094], [-2.376, 1.224, -10.979], [-2.011, 6.677, -10.891], [1.036, 3.931, -10.814], [-4.399, 7.273, -10.658], [-2.085, 4.233, -10.547], [-2.995, 9.369, -10.453], [-5.264, 3.013, -10.382], [2.988, 6.524, -10.28], [0.412, 6.486, -10.222], [-2.034, 7.968, -8.722], [-5.985, 4.643, -8.518], [1.963, 8.985, -8.466], [-5.967, 7.197, -8.47], [-2.019, 3.454, -8.221], [-0.027, 8.126, -7.231], [-0.011, 0.089, -7.211], [-3.974, 7.947, -7.147], [0.074, 3.97, -7.064], [-4.06, 4.065, -6.995], [-0.051, 10.037, -5.66], [-3.989, 6.054, -5.609], [-4.034, 10.038, -5.777], [0.011, 1.989, -5.631], [0.035, 6.082, -5.754], [2.007, 6.02, -4.257], [-2.007, 2.007, -4.257], [-2.007, 6.02, -4.257], [-2.007, 10.033, -4.257], [-6.02, 6.02, -4.257], [2.007, 8.027, -2.838], [-2.007, 4.013, -2.838], [-2.007, 8.027, -2.838], [-6.02, 4.013, -2.838], [-6.02, 8.027, -2.838], [-4.013, 8.027, -1.419], [0.0, 0.0, -1.419], [0.0, 4.013, -1.419], [0.0, 8.027, -1.419], [-4.013, 4.013, -1.419], [-4.013, 10.033, 0.0], [0.0, 2.007, 0.0], [0.0, 6.02, 0.0], [0.0, 10.033, 0.0], [-4.013, 6.02, 0.0], [-2.007, 6.02, 1.419], [-2.007, 10.033, 1.419], [-6.02, 6.02, 1.419], [2.007, 6.02, 1.419], [-2.007, 2.007, 1.419], [-2.007, 8.027, 2.838], [-6.02, 4.013, 2.838], [-6.02, 8.027, 2.838], [2.007, 8.027, 2.838], [-2.007, 4.013, 2.838], [0.0, 4.013, 4.257], [0.0, 8.027, 4.257], [-4.013, 4.013, 4.257], [-4.013, 8.027, 4.257], [0.0, 0.0, 4.257], [-0.007, 5.976, 5.705], [0.022, 10.066, 5.715], [-4.047, 5.998, 5.681], [-3.907, 10.012, 5.686], [0.006, 2.058, 5.757], [-2.053, 5.396, 7.006], [2.124, 5.748, 7.054], [-5.985, 5.647, 7.171], [-1.956, 10.01, 7.239], [-2.041, 2.809, 7.095], [1.948, 8.145, 7.543], [0.218, 5.556, 9.096], [-5.865, 3.596, 9.234], [-5.502, 6.459, 9.417], [-2.181, 8.735, 9.377], [-2.957, 3.059, 9.508], [-0.653, 0.041, 9.563], [-2.542, 5.931, 9.441], [-0.224, 2.854, 9.482], [2.914, 5.204, 9.579], [0.597, 8.306, 9.624], [-3.806, 7.564, 10.824], [-4.253, 4.754, 10.747], [-3.409, 10.401, 10.834], [-7.03, 5.2, 10.923], [-0.644, 9.974, 10.91], [-1.015, 7.119, 10.991], [1.364, 3.996, 11.052], [-1.414, 4.383, 11.03], [1.761, 6.75, 11.11], [-1.822, 1.572, 11.111], [-5.829, 3.558, 12.881], [-2.666, 5.99, 12.925], [-4.982, 9.161, 12.949], [-0.2, 2.761, 12.976], [0.565, 8.393, 12.968], [-5.415, 6.348, 13.004], [-2.23, 8.791, 13.0], [-3.064, 3.202, 13.032], [3.452, 7.966, 13.038], [0.16, 5.568, 13.046], [-1.431, 4.372, 14.885], [-3.824, 7.576, 14.88], [1.801, 6.777, 14.861], [-0.627, 9.983, 14.883], [1.008, 1.161, 14.895], [1.414, 3.969, 14.878], [-1.041, 7.183, 14.887], [-3.409, 10.388, 14.891], [-1.822, 1.557, 14.858], [-4.242, 4.772, 14.886], [0.196, 5.576, 16.792], [-2.233, 8.781, 16.8], [3.381, 7.976, 16.778], [-3.019, 3.154, 16.77], [-5.412, 6.407, 16.802], [-0.213, 2.777, 16.774], [-2.638, 5.974, 16.801], [-5.026, 9.191, 16.803], [0.584, 8.38, 16.78], [-5.826, 3.559, 16.793], [-1.443, 4.367, 18.701], [-3.856, 7.603, 18.787], [1.827, 6.756, 18.735], [-0.59, 10.014, 18.706], [1.009, 1.153, 18.652], [1.389, 3.976, 18.732], [-1.041, 7.198, 18.689], [-3.428, 10.35, 18.742], [-1.827, 1.556, 18.69], [-4.208, 4.764, 18.718]]}}], "notes_on_the_results": {"notes": ["at hole barriers under 0.02 eV the Fermi level is inside r²SCAN's own valence band, whose holes may hold the barrier up", "in 3 of its 4 cells the two crystals have mixed, so the interface isn't abrupt: the barrier there is that of the mixed layer found, and not of the contact's own crystal and face, and the interface energy includes the heat of that reaction, as far as this thin cell and short search let it go", "the search could add or remove atoms at the chemical potentials given, as if from a reservoir, and the interface energy includes what that gained; had the two crystals been their only source, with pure elements left over, the same cells would give 0.48 J/m², or less if those elements reacted in turn"]}, "run_times": ["structure search with the learned potential PET-MAD, 4 runs (119 to 154 atoms): 695 to 1,449 s each on 16 vCPUs (AMD EPYC).", "r²SCAN relaxation in our DFT code, 4 runs (119 to 154 atoms): 153 to 567 s each on 16 vCPUs (AMD EPYC, Intel Xeon).", "r²SCAN single point in our DFT code (154 atoms): 542 s on 60 vCPUs (AMD EPYC).", "r²SCAN single point in our DFT code, 2 runs (119 to 132 atoms): 162 to 267 s each on 16 vCPUs (AMD EPYC).", "r²SCAN single point in our DFT code (151 atoms): 230 s on 60 vCPUs (AMD EPYC)."]}